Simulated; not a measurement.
{"formula": "PtOF2", "space_group": "Pca2_1", "property": "phonon spectrum", "method": {"name": "harmonic phonons by finite displacements in r²SCAN+rVV10", "program": "Our DFT code for the forces and phonopy 4.13 for the interpolation, with our own scripts for the force constants and sums", "known_error": "In our tests of r²SCAN, 11 of 136 crystals with a measured structure had an imaginary mode, and in 7 crystals whose lowest mode was at 20i to 73i cm⁻¹, VASP's lay within 9 cm⁻¹ of it."}, "notes": ["The force constants are from frozen waves at 8 distinct wavevectors, on a superlattice that is at least 9 Å across.", "The LO–TO splitting is from Born charges and ε∞ found by perturbation theory in our DFT code with r²SCAN.", "The optical frequencies at Γ are without the shift of the longitudinal modes.", "The zone's boundary is listed only where a wave doubles the cell.", "The dispersion's lines are in the reciprocal axes of the conventional cell, and run from Γ up to the wave that doubles the primitive cell. A point with * is interpolated, which is least sure for the lowest branches, and can make a real mode imaginary. At ζ = 0 the longitudinal modes have their shift for that direction. On a superlattice under 10 Å across, a low mode with * can be off by half or more, as one was in our test of HfVGe.", "A negative frequency is an imaginary one.", "Wavevectors q are in the reciprocal axes of the conventional cell.", "The values leave out spin–orbit coupling.", "The remaining notes are on the crystal's structure and ground state.", "With spin–orbit coupling a gap in r²SCAN+rVV10 is usually too narrow, so it needn't be nearer the real one than the gap without."], "caution": "Some of these results are doubtful; see the notes after them.", "structure": {"cell": {"a": 4.895, "b": 7.478, "c": 4.938}, "sites": [["Pt", "4a", 0.007, 0.1625, 0], ["O", "4a", 0.1461, 0.0721, 0.3508], ["F", "4a", 0.1541, 0.3816, 0.1218], ["F", "4a", 0.1644, 0.7339, 0.1675]], "relaxed_in": "r²SCAN+rVV10", "starting_structure": "a calculated one from the Open Quantum Materials Database"}, "values": {"has_imaginary_modes": true, "most_imaginary_frequency_cm-1": -10, "most_imaginary_at": "q = (0, 1/2, 0)", "highest_frequency_cm-1": 717, "optical_frequencies_at_gamma_cm-1": [97, 106, 152, 161, 163, 169, 170, 170, 203, 204, 205, 206, 220, 227, 233, 238, 241, 244, 253, 269, 272, 283, 284, 313, 314, 428, 429, 429, 429, 507, 511, 514, 514, 640, 644, 647, 651, 671, 672, 675, 676, 701, 702, 706, 715], "highest_longitudinal_frequency_at_gamma_cm-1": 717, "frequencies_at_zone_boundary_cm-1": {"q = (0, 1/2, 0)": [-10, 14, 46, 97, 103, 151, 157, 159, 166, 169, 173, 205, 205, 207, 208, 220, 226, 231, 237, 240, 246, 254, 269, 270, 284, 286, 313, 314, 425, 428, 430, 432, 507, 511, 514, 514, 642, 642, 652, 654, 670, 672, 676, 688, 701, 702, 706, 717], "q = (1/2, 0, 0)": [83, 83, 116, 116, 133, 133, 146, 146, 156, 156, 173, 173, 189, 189, 202, 202, 208, 208, 229, 229, 242, 242, 283, 283, 303, 303, 318, 318, 431, 431, 441, 441, 517, 517, 539, 539, 645, 645, 648, 648, 660, 660, 667, 667, 706, 706, 710, 710], "q = (0, 0, 1/2)": [85, 85, 109, 109, 129, 129, 136, 136, 164, 164, 176, 176, 191, 191, 210, 210, 212, 212, 243, 243, 248, 248, 248, 248, 314, 314, 317, 317, 429, 429, 433, 433, 527, 527, 535, 535, 643, 643, 651, 651, 663, 663, 664, 664, 704, 704, 712, 712], "q = (1/2, 1/2, 0)": [90, 90, 116, 116, 128, 128, 146, 146, 157, 157, 172, 172, 188, 188, 200, 200, 211, 211, 229, 229, 243, 243, 283, 283, 304, 304, 318, 318, 430, 430, 441, 441, 519, 519, 540, 540, 642, 642, 650, 650, 660, 660, 667, 667, 706, 706, 710, 710], "q = (0, 1/2, 1/2)": [92, 92, 109, 109, 129, 129, 132, 132, 164, 164, 176, 176, 190, 190, 212, 212, 212, 212, 243, 243, 246, 246, 248, 248, 315, 315, 318, 318, 431, 431, 432, 432, 526, 526, 530, 530, 645, 645, 649, 649, 662, 662, 666, 666, 704, 704, 712, 712], "q = (1/2, 0, 1/2)": [108, 108, 108, 108, 124, 124, 124, 124, 156, 156, 156, 156, 200, 200, 200, 200, 214, 214, 214, 214, 260, 260, 260, 260, 325, 325, 325, 325, 434, 434, 434, 434, 512, 512, 512, 512, 646, 646, 646, 646, 672, 672, 672, 672, 708, 708, 708, 708], "q = (1/2, 1/2, 1/2)": [109, 109, 109, 109, 124, 124, 124, 124, 153, 153, 153, 153, 201, 201, 201, 201, 214, 214, 214, 214, 260, 260, 260, 260, 326, 326, 326, 326, 434, 434, 434, 434, 512, 512, 512, 512, 645, 645, 645, 645, 671, 671, 671, 671, 708, 708, 708, 708]}, "dispersion_cm-1": {"(ζ, 0, 0)": {"ζ = 0": [0, 0, 0, 97, 106, 152, 161, 163, 169, 170, 170, 204, 205, 206, 206, 222, 227, 234, 238, 241, 244, 253, 269, 274, 283, 284, 313, 314, 428, 429, 429, 432, 507, 511, 514, 555, 640, 647, 648, 651, 671, 672, 675, 676, 701, 706, 708, 715], "ζ = 1/24*": [-9, 4, 19, 97, 107, 151, 161, 163, 169, 170, 170, 203, 203, 205, 207, 223, 226, 235, 238, 239, 245, 253, 269, 274, 284, 284, 313, 315, 428, 429, 430, 432, 507, 511, 514, 555, 640, 647, 648, 651, 670, 672, 675, 676, 701, 706, 708, 715], "ζ = 1/4*": [34, 59, 77, 109, 125, 129, 159, 162, 165, 166, 175, 186, 188, 199, 202, 209, 218, 223, 231, 236, 246, 252, 276, 278, 289, 302, 312, 317, 429, 432, 435, 436, 511, 515, 525, 550, 641, 647, 647, 650, 664, 669, 670, 671, 704, 706, 708, 713], "ζ = 1/2": [83, 83, 116, 116, 133, 133, 146, 146, 156, 156, 173, 173, 189, 189, 202, 202, 208, 208, 229, 229, 242, 242, 283, 283, 303, 303, 318, 318, 431, 431, 441, 441, 517, 517, 539, 539, 645, 645, 648, 648, 660, 660, 667, 667, 706, 706, 710, 710]}, "(0, ζ, 0)": {"ζ = 0": [0, 0, 0, 97, 106, 152, 161, 163, 169, 170, 170, 203, 204, 205, 207, 220, 227, 233, 238, 241, 244, 255, 269, 272, 284, 284, 313, 314, 428, 429, 429, 429, 507, 511, 514, 514, 640, 644, 651, 654, 671, 672, 675, 687, 701, 702, 706, 717], "ζ = 1/4*": [-7, 10, 31, 97, 104, 152, 160, 161, 167, 169, 172, 204, 205, 205, 206, 220, 226, 232, 238, 240, 245, 255, 269, 271, 284, 285, 313, 314, 426, 428, 430, 431, 507, 511, 514, 514, 640, 644, 652, 654, 670, 672, 676, 688, 701, 702, 706, 717], "ζ = 1/2": [-10, 14, 46, 97, 103, 151, 157, 159, 166, 169, 173, 205, 205, 207, 208, 220, 226, 231, 237, 240, 246, 254, 269, 270, 284, 286, 313, 314, 425, 428, 430, 432, 507, 511, 514, 514, 642, 642, 652, 654, 670, 672, 676, 688, 701, 702, 706, 717]}, "(0, 0, ζ)": {"ζ = 0": [0, 0, 0, 97, 106, 152, 161, 163, 169, 170, 171, 203, 204, 205, 206, 220, 227, 233, 240, 241, 244, 253, 269, 272, 283, 284, 313, 314, 428, 429, 429, 430, 507, 514, 514, 549, 640, 644, 647, 656, 672, 673, 675, 676, 702, 706, 706, 715], "ζ = 1/12*": [-3, 20, 25, 99, 107, 152, 158, 160, 168, 169, 174, 203, 203, 205, 206, 218, 225, 231, 239, 240, 245, 251, 268, 272, 286, 287, 313, 314, 428, 429, 429, 430, 509, 515, 515, 549, 640, 645, 647, 656, 671, 673, 674, 675, 702, 706, 706, 715], "ζ = 1/4*": [27, 58, 75, 114, 115, 140, 148, 151, 163, 169, 179, 191, 199, 208, 209, 210, 217, 219, 232, 234, 247, 248, 263, 269, 300, 302, 315, 316, 429, 429, 429, 431, 519, 520, 521, 546, 640, 645, 646, 655, 667, 668, 669, 671, 702, 705, 708, 714], "ζ = 1/2": [85, 85, 109, 109, 129, 129, 136, 136, 164, 164, 176, 176, 191, 191, 210, 210, 212, 212, 243, 243, 248, 248, 248, 248, 314, 314, 317, 317, 429, 429, 433, 433, 527, 527, 535, 535, 643, 643, 651, 651, 663, 663, 664, 664, 704, 704, 712, 712]}}, "density_of_states": {"bin_width_cm-1": 40, "percent_of_modes": [1, 2, 6, 9, 10, 13, 8, 7, 2, 0, 8, 0, 4, 4, 0, 0, 16, 8], "percent_imaginary": "<0.1"}, "mean_frequency_cm-1": null, "zero_point_energy_meV_per_atom": null, "vibrational_entropy_J_per_K_mol_atoms": null, "isochoric_heat_capacity_J_per_K_mol_atoms": null}, "ground_state": {"method": "r²SCAN+rVV10", "program": "our DFT code", "energy_above_hull_meV_per_atom": 40, "magnetic_order": "none"}, "notes_on_the_results": {"notes": ["There are imaginary modes at 1 of the 8 wavevectors that were calculated. The lowest calculated mode is 10i cm⁻¹ at q = (0, 1/2, 0). It has 78% of its kinetic energy on Pt and 15% on F, and moves the atoms mostly along c. So the crystal would probably distort at 0 K, unless zero-point motion prevents it. Heat can make such a structure stable, which harmonic phonons can't show.", "The sums over the modes don't count as values, since they need every mode to be real. With every imaginary mode taken as a real one of the same size, the sums over the zone give a mean frequency of 364 cm⁻¹, a zero-point energy of 67.6 meV per atom, and at 298 K an entropy of 19.7 and a heat capacity of 18.9 J/(K·mol of atoms). The lowest gap in the spectrum runs from 327 to 425 cm⁻¹.", "The remaining notes are on the crystal's structure and ground state.", "In our tests on compounds of Rh, Ir, Pd, Pt or Au with oxygen or a halogen, so narrow a gap in r²SCAN+rVV10 was typically 45 to 65% narrower than HSE06's, which may itself be too wide."]}, "run_times": {"this_property": ["Our DFT code, r²SCAN+rVV10 single point (16 atoms, 192 k-points): 38 s on 4 vCPUs (Intel Xeon).", "Our DFT code, r²SCAN+rVV10 single point, 108 runs: from 8 s (16 atoms, 192 k-points) to 90 s (32 atoms, 96 k-points) on 16 vCPUs, summing to 59 min.", "Our DFT code, r²SCAN DFPT permittivity and Born charges with their ground state (16 atoms, 150 k-points, further k-points of its own for the field's response): 37 s on 16 vCPUs (Intel Xeon).", "phonopy, phonon spectrum and thermal properties from given force constants (16 atoms): 4 s on 4 vCPUs (AMD EPYC).", "phonopy, phonon density of states from given force constants (16 atoms): 2 s on 4 vCPUs (AMD EPYC).", "phonopy, phonon dispersion from given force constants (16 atoms): 1 s on 4 vCPUs (AMD EPYC).", "Together these used 16 vCPU-hours."]}}